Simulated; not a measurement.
{"formula": "CsK2CeBr6", "space_group": "P2_1/c", "property": "magnetic ground state among collinear orders", "method": {"name": "r²SCAN+U (U = 1 eV on Ce)", "program": "dft", "known_error": "On oxides and halides of Ce and uranium we have tested it on only two measured magnets, which are too few to give its error."}, "notes": ["The moments are spins alone, and a site's is that within a sphere whose radius is about 0.4 of its atom's shortest bond.", "The electrons with a U may settle in several states, and this is the lowest that a search found in this cell. The moment on Ce is the spin alone, without the orbital moment, which opposes the spin and is usually larger.", "In our tests on UO₂, CeO₂ and CeF₃, the gap in r²SCAN+U was about 1 to 3 eV too narrow (against the measured gaps in Chen and Kaltsoyannis, J. Phys. Chem. C 126, 11426, 2022; Lukens et al., Chemical Science, 2023; and Itoh et al., Journal of Luminescence, 2009)."], "caution": "Some of these results are doubtful; see the notes after them.", "structure": {"cell": {"a": 8.012, "b": 8.935, "c": 14.421, "beta": 126.52}, "sites": [["Cs", "2a", 0, 0, 0], ["K", "4e", 0.237, 0.0569, 0.7207], ["Ce", "2d", 0.5, 0, 0.5], ["Br", "4e", 0.1341, 0.1136, 0.2807], ["Br", "4e", 0.2251, 0.6575, 0.0342], ["Br", "4e", 0.4653, 0.2431, 0.1169]], "relaxed_in": "r²SCAN+U (U = 1 eV on Ce)", "starting_structure": "a calculated one from the Alexandria database"}, "values": {"magnetic_order": "ferromagnetic", "kind_of_order_is_decided_in_this_method": false, "net_moment_μB_per_formula_unit": 1.0, "magnetisation_T": 0.028, "site_moments_μB": {"Ce": 1.0}, "list_of_orders": [{"order": "spins opposed in none of the Ce–Ce pairs at 8.01 Å and half at 8.21 Å", "energy_meV_per_magnetic_atom": -0.3}, {"order": "spins opposed in none of the Ce–Ce pairs at 8.01 Å and all at 8.21 Å", "energy_meV_per_magnetic_atom": 0.0}, {"order": "parallel spins", "energy_meV_per_magnetic_atom": 0}, {"order": "spins opposed in all of the Ce–Ce pairs at 8.01 Å and none at 8.21 Å", "energy_meV_per_magnetic_atom": 0.0}]}, "ground_state": {"method": "r²SCAN+U", "program": "dft", "energy_above_hull_meV_per_atom": 35}, "notes_on_the_results": {"notes": ["By their coarse meshes of k-points, the list's energies can be several meV off.", "The crystal's relaxation moved far from the starting structure.", "The magnetic order is undecided, since the lowest states are too close to rank with confidence. One of them has opposed spins and no net moment, and the values are for another. The spins lie 8.0 Å or more apart and hardly couple, so they would be paramagnetic at all but the lowest temperatures.", "This is the lowest state found from seven collinear starts. The list's distances and energies, per Ce, are from rougher runs with fewer k-points, on the structure relaxed from parallel spins. With the full k-points, and relaxed only where that promised a gain, the best other state lies within 0.1 meV per Ce of it. The list leaves out further states, from +0.1 up."]}}